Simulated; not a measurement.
{"formula": "K4Ge(P2S6)2", "space_group": "C2/c", "property": "the band gap as a Kohn–Sham gap plus an explicit derivative discontinuity", "method": {"name": "the GLLB-SC potential, starting from the crystal as relaxed in r²SCAN+rVV10", "program": "GPAW 26.7.0", "in_general": "Kuisma and colleagues' potential (2010) models exact exchange, and jumps when an electron is added. It runs self-consistently on the ground state's structure, in any antiferromagnetic order, without spin–orbit coupling. Against measured gaps (Tran and Blaha's list, 2017), at measured cells, ours err by 0.35 eV without bias for 29 common s–p semiconductors. They average 0.8 eV too high for 19 wide-gap insulators, and 0.9 too low for four copper(I) compounds. GPAW gives the levels and the discontinuity, and our own scripts find the band edges. Any check in JDFTx uses pseudopotentials from an atomic solver of our own, since it can't read GPAW's files."}, "structure": {"cell": {"a": 11.992, "b": 7.764, "c": 23.176, "beta": 99.81}, "sites": [["K", "8f", 0.0972, 0.0883, 0.1857], ["K", "8f", 0.1845, 0.4766, 0.545], ["Ge", "4e", 0, 0.541, 0.25], ["P", "8f", 0.0963, 0.2844, 0.8748], ["P", "8f", 0.1494, 0.437, 0.3839], ["S", "8f", 0.0409, 0.2999, 0.4199], ["S", "8f", 0.0678, 0.323, 0.6789], ["S", "8f", 0.0789, 0.2067, 0.9532], ["S", "8f", 0.1444, 0.3748, 0.2918], ["S", "8f", 0.1915, 0.1484, 0.8289], ["S", "8f", 0.1906, 0.0686, 0.5777]], "relaxed_in": "r²SCAN+rVV10", "starting_structure": "a measured one from the Crystallography Open Database"}, "values": {"band_gap_in_GLLB-SC_in_eV": null, "excess_of_the_least_direct_gap_over_the_band_gap_in_GLLB-SC_in_eV": null}, "notes_on_the_results": {"notes": ["Band gap in GLLB-SC, by GPAW, on the structure that r²SCAN+rVV10 gave: not settled, since the electrons did not reach self-consistency."]}, "run_times": {"this_calculation": ["GPAW, GLLB-SC ground state and band-edge search, with its SCF unconverged (42 atoms, 12 k-points): 2.4 h on 16 vCPUs (AMD EPYC)."]}}